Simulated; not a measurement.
{"formula": "MoNi4Rh", "space_group": "F-43m", "property": "magnetocrystalline anisotropy and orbital moments", "method": {"name": "r²SCAN with spin–orbit coupling, by second variation with a local stand-in for r²SCAN's exchange–correlation kernel in the spins' response", "program": "dft", "known_error": "We haven't tested its orbital moments against measurements."}, "notes": ["Orbital moments are means over a site's atoms, within atomic spheres, in second variation, and positive where parallel to the atom's spin.", "The finest k-mesh has 512 points, with 51 empty bands and a smearing of 0.1 eV."], "caution": "The crystal's structure or ground state is in some doubt; see the notes after the results.", "structure": {"cell": {"a": 6.546}, "sites": [["Mo", "4a", 0, 0, 0], ["Ni", "16e", 0.6248, 0.6248, 0.6248], ["Rh", "4c", 0.25, 0.25, 0.25]], "relaxed_in": "r²SCAN", "starting_structure": "a calculated one from the Alexandria database"}, "values": {"anisotropy_constant_MJ_per_m3": null, "spin_magnetisation_T": 0.28, "orbital_moments_μB": {"spins along a": {"Ni": 0.019, "Rh": 0.029}}}, "ground_state": {"method": "r²SCAN", "program": "dft", "energy_above_hull_meV_per_atom": 41, "magnetic_order": "ferromagnetic"}, "notes_on_the_results": {"notes": ["Spin–orbit coupling is added to the collinear state by second variation. In r²SCAN the spin moments within atomic spheres are Mo −0.04, Ni 0.41, Rh 0.23 μB.", "The crystal and its order are cubic, so to second order in the coupling no direction is favoured. The fourth-order constant that is left isn't calculated. In a metal it is usually some hundredths of a MJ/m³, but can be much more where an atom has a large orbital moment.", "The remaining notes are on the crystal's structure and ground state.", "DFT often gives a metal weak moments that the real one lacks, so this one's may not be real."]}, "run_times": {"this_property": ["r²SCAN single point with force-theorem magnetic anisotropy (6 atoms, 8×8×8 k-mesh, spin-polarised): 37 s on 4 vCPUs (AMD EPYC)."]}}